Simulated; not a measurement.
{"formula": "HfNbS4", "space_group": "C2/m", "property": "one free layer's structure and bands, and the energy to peel it off the crystal", "method": {"name": "r²SCAN+rVV10", "program": "our DFT code", "known_error": "In our tests its exfoliation energies lay within the wide scatter of measurements for three crystals and 35% under the one measurement for a fourth, and of gapless layers only graphene has been compared, whose work function it put 0.3 eV too low."}, "notes": ["The layer's values leave out spin–orbit coupling.", "The shortest contact between the crystal's layers is S–S.", "The layer was relaxed with about 14 Å of vacuum between its images, keeping its symmetry, and wasn't tested for distortions or unstable vibrations. Its cell is converged to about 0.3% by its stress, with any steps made between relaxations in fixed cells.", "The space group and the ground state are the bulk crystal's, as are the sizes of the errors in the later notes, though their warnings about the method hold for the layer too."], "structure": {"free_layer": {"layer_group_in_its_standard_setting": "p2/m11", "cell": {"a": 3.484, "b": 6.078, "gamma": 90.0}, "columns": ["element", "x", "y", "height_Å"], "atoms": [["Hf", 0.0, 0.0, 0.0], ["Nb", 0.5, 0.5, 0.0], ["S", 0.5, 0.1732, -1.493], ["S", 0.0, 0.6624, -1.484], ["S", 0.0, 0.3376, 1.484], ["S", 0.5, 0.8268, 1.493]], "relaxed_in": "r²SCAN+rVV10"}, "bulk_crystal": {"cell": {"a": 13.28, "b": 3.484, "c": 6.078, "beta": 117.53}, "sites": [["Hf", "2a", 0, 0, 0], ["Nb", "2d", 0, 0.5, 0.5], ["S", "4i", 0.1261, 0, 0.4646], ["S", "4i", 0.3733, 0, 0.0456]], "relaxed_in": "r²SCAN+rVV10", "starting_structure": "a calculated one from the Alexandria database"}}, "values": {"exfoliation_energy_meV_per_Å2": 21.5, "exfoliation_energy_meV_per_atom": 76, "layer_band_gap_eV": 0.0, "layer_states_at_fermi_level_per_eV_per_atom": 0.39, "layer_work_function_eV": 5.49, "layer_magnetic_order": "none", "layer_thickness_between_outermost_nuclei_Å": 2.99, "layer_strain_when_freed_percent": 0.0, "layer_spacing_in_the_crystal_Å": 5.89, "shortest_contact_between_layers_Å": 3.52}, "ground_state": {"method": "r²SCAN+rVV10", "program": "our DFT code", "energy_above_hull_meV_per_atom": 65, "magnetic_order": "none"}, "repeats": [{"of": "the peeling of one layer", "report": ["VASP repeated the free layer in r²SCAN+rVV10, with its atoms where our DFT code left them, and our DFT code's figures are in brackets: it has no gap either, its highest filled level lies 5.49 eV below the vacuum's (5.49) and the exfoliation energy is 21.9 meV/Å² (21.5)."]}], "run_times": {"this_property": ["Our DFT code, r²SCAN+rVV10 single point, 11 runs (6 atoms): from 11 s (144 k-points, spin-polarised, cell with vacuum) to 45 s (1,728 k-points) on 16 vCPUs, summing to 4.8 min.", "Our DFT code, r²SCAN+rVV10 single point, 2 runs (6 atoms, 144 k-points, cell with vacuum): 22 to 32 s each on 4 vCPUs (Intel Xeon).", "Our DFT code, r²SCAN+rVV10 relaxation in a fixed cell, 3 runs (6 atoms, 144 k-points, cell with vacuum, 4 steps): 6 to 12 s each on 16 vCPUs, summing to 25 s.", "Our DFT code, r²SCAN+rVV10 single point with band energies (6 atoms, 144 k-points, bands at 182 k-points, cell with vacuum): 8 s on 16 vCPUs (Intel Xeon).", "Together these used 89 vCPU-minutes."]}}